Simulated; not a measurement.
{"material": "amorphous As₄₅S₅₅", "nominal_atomic_percent": {"As": 45.0, "S": 55.0}, "how_its_cells_were_made": "A learned potential (a NEP) cooled 6 melts of about 100 atoms (starting temperature 1200 K) at 0.7 K/ps, under 0.3 GPa, and another, PET-MAD, annealed them. VASP, in r²SCAN+rVV10 without spin, then relaxed each glass's atoms and volume at 0 K. The melts were cooled under a load, which was chosen to bring six trial glasses near their measured densities. So fast a quench leaves more disorder than a real glass has, and the composition may really crystallise or unmix.", "cell": "Number 6 of 6. One cell's values scatter about the glass's.", "atoms_in_the_cell": {"As": 46, "S": 56}, "structure": {"method": "A learned potential's quench, last relaxed in r²SCAN+rVV10 by our DFT code.", "cubic_cell_side_angstrom": 13.971, "positions_angstrom": {"As": [[0.97, 0.02, 13.33], [11.24, 6.25, 4.27], [0.53, 2.24, 10.09], [6.91, 6.82, 3.01], [4.07, 9.38, 13.06], [6.37, 6.42, 6.75], [9.61, 9.8, 1.6], [13.88, 7.39, 13.55], [3.73, 2.03, 11.6], [13.84, 12.8, 1.28], [12.57, 10.57, 4.29], [5.8, 11.15, 12.33], [6.96, 4.77, 8.54], [12.71, 3.42, 4.29], [5.68, 3.59, 11.24], [1.37, 12.23, 4.44], [4.94, 1.93, 7.99], [10.36, 3.32, 13.58], [0.27, 7.34, 2.12], [0.48, 10.26, 7.17], [0.69, 12.69, 9.93], [1.74, 8.78, 10.31], [11.31, 2.67, 6.18], [7.62, 5.31, 4.89], [5.32, 9.26, 4.96], [2.92, 1.35, 5.56], [7.95, 11.5, 9.81], [8.51, 7.62, 7.47], [4.18, 4.25, 3.98], [5.4, 3.71, 0.58], [9.13, 1.16, 0.09], [5.61, 11.53, 7.52], [0.32, 3.62, 8.01], [9.2, 2.2, 10.52], [1.36, 4.69, 0.17], [8.26, 6.49, 13.7], [8.58, 0.32, 5.68], [10.95, 12.98, 9.91], [3.49, 8.88, 2.31], [10.07, 6.03, 9.8], [3.4, 8.93, 8.4], [3.99, 12.83, 0.19], [10.12, 9.28, 12.47], [13.31, 6.79, 8.64], [7.64, 12.05, 3.58], [12.4, 0.88, 1.39]], "S": [[12.79, 12.78, 8.6], [13.18, 12.69, 4.92], [3.56, 11.2, 8.58], [4.16, 12.68, 11.91], [3.39, 2.19, 3.5], [12.58, 9.4, 6.26], [4.86, 0.36, 6.32], [13.12, 5.44, 5.29], [8.68, 11.99, 5.61], [12.06, 7.7, 2.74], [7.43, 8.8, 4.09], [13.47, 13.23, 11.78], [0.76, 10.2, 3.61], [10.03, 0.86, 8.91], [3.36, 3.16, 6.86], [9.43, 11.96, 2.16], [5.09, 5.11, 12.8], [13.87, 1.93, 13.94], [4.33, 10.68, 3.46], [8.23, 9.64, 13.66], [6.97, 2.78, 7.45], [2.78, 10.79, 0.29], [1.58, 13.5, 2.56], [6.34, 3.6, 4.14], [13.3, 5.25, 13.24], [1.1, 6.64, 10.11], [11.11, 2.69, 11.58], [11.39, 10.12, 0.19], [12.66, 4.67, 9.2], [9.83, 5.74, 7.52], [4.18, 7.53, 4.12], [6.1, 12.04, 0.39], [9.86, 11.48, 8.57], [1.94, 8.59, 6.74], [2.11, 6.79, 13.52], [7.66, 0.34, 3.59], [4.04, 5.02, 1.82], [13.91, 9.7, 9.35], [6.55, 13.09, 8.87], [0.69, 5.17, 2.34], [11.0, 4.31, 3.09], [10.71, 0.83, 5.0], [11.02, 13.85, 13.89], [3.93, 2.04, 13.83], [8.39, 4.29, 13.06], [8.88, 6.41, 1.93], [13.24, 1.81, 7.11], [11.6, 7.73, 9.81], [8.29, 7.51, 9.76], [1.81, 0.6, 9.26], [5.2, 8.47, 0.84], [6.77, 9.91, 8.68], [4.84, 4.69, 9.46], [2.11, 3.53, 11.17], [8.25, 0.71, 12.06], [10.26, 6.98, 12.78]]}}, "density": {"method": "The volume that VASP's r²SCAN+rVV10 gave after the learned potential's quench.", "known_error": "It was about 4% under the measured density in 32 chalcogenide glasses and films.", "g_per_cm3": 3.19}, "thermal_conductivity": {"method": "Calculated by the harmonic theory of Allen and Feldman, in r²SCAN+rVV10 without spin, by our plane-wave PAW DFT code. That relaxed the cell's atoms again at its volume, to 0.003 eV/Å, and found its force constants by perturbation theory, at 300 eV and Γ. They were interpolated to 4×4×4 wavevectors, with the long-ranged forces of the Born charges. A mode's diffusivity sums its couplings to the others by the heat flux, and we gave that sum's delta function a Gaussian's standard deviation of 0.56 meV, which is four spacings of the lower half of the modes. The modes have Bose–Einstein statistics, and the structure is frozen at every temperature. Anharmonicity, the long free paths of sound waves, any electrons' heat and a film's interfaces are left out.", "known_error": "It usually reads low, and it failed its check on changes. For about 35 chalcogenide glasses and films at room temperature, it gave a median of about 0.75 of the measured value, and 0.6 to 1.15 for eight in ten. Most bulk selenides read about 0.7, as did Ge₂Sb₂Te₅, the best-measured film, while one laboratory's films and two Te-rich glasses mostly read high. It followed the changes among bulk Ge–Ga–Se glasses, but among like tellurides it did worse than assuming none. Other temperatures are unchecked, and many such glasses soften or crystallise below 600 K.", "at_300_k_w_per_m_k": 0.182, "along_x_y_and_z_at_300_k_w_per_m_k": [0.169, 0.185, 0.192], "by_temperature_w_per_m_k": {"100 K": 0.149, "150 K": 0.165, "200 K": 0.174, "250 K": 0.179, "300 K": 0.182, "400 K": 0.185, "500 K": 0.187, "600 K": 0.188}}, "dielectric_response": {"method": "Perturbation theory in r²SCAN+rVV10 by our DFT code, on one shifted k-point, with the ions' part from the harmonic modes at Γ. One soft mode can dominate that part in a cell.", "known_error": "These weren't checked against measurements, and defect levels in a quenched cell's gap can inflate them. In 99 chalcogenide cells the electronic constant was a median 6% above that of a method in VASP, and the static one 9%.", "electronic_dielectric_constant": 6.35, "static_dielectric_constant": 8.82, "mean_born_charges_e": {"As": 1.59, "S": -1.31}}, "run_times": ["r²SCAN+rVV10 relaxation, perturbation theory with a field and Allen–Feldman sums in our DFT code (102 atoms): 767 s on 16 vCPUs (AMD EPYC)."]}